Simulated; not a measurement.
{"formula": "HfZrO4", "space_group": "I4_1md", "property": "a calculation that gave no result", "of": {"calculation": "a switching path"}, "method": {"name": "a switching path, for the crystal as relaxed in r²SCAN", "program": "The DFT code for the ground state"}, "notes": ["The remaining notes are on the crystal's structure and ground state.", "The gap in r²SCAN is typically 20 to 30% too narrow, by our tests."], "structure": {"cell": {"a": 6.863, "c": 6.478}, "sites": [["Hf", "4a", 0, 0, 0], ["Zr", "4a", 0, 0, 0.5], ["O", "8b", 0, 0.1942, 0.7518], ["O", "8b", 0, 0.195, 0.2479]], "relaxed_in": "r²SCAN", "starting_structure": "a calculated one from the Alexandria database"}, "ground_state": {"method": "r²SCAN", "program": "dft", "energy_above_hull_meV_per_atom": 52, "magnetic_order": "none"}, "notes_on_the_results": {"notes": ["The polarisation would be the change from a reference, a non-polar structure halfway to the reversed crystal, and each one that DFT was given couldn't be relaxed, or changed too far as it relaxed.", "The remaining notes are on the crystal's structure and ground state.", "Another structure of this formula, one from the Materials Project in space group I4_1md too but with its atoms arranged differently, lies 14 meV per atom below the crystal."]}, "run_times": {"this_calculation": ["r²SCAN relaxation, 2 runs (12 atoms): 12 s (75 k-points, 2 steps) and 24 s (4×4×4 k-mesh, 12 steps) on 4 vCPUs (AMD EPYC).", "r²SCAN relaxation (12 atoms, 192 k-points, 2 steps): 6 s on 16 vCPUs (AMD EPYC).", "Together these used 4.0 vCPU-minutes."]}}